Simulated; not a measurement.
{"formula": "PdGeO4", "space_group": "C2/m", "property": "point defect", "of": {"defect": "Sm on Pd's site"}, "method": {"name": "r²SCAN+rVV10 supercell at one k-point, searched from several starting structures in PBEsol, corrected for its size, and set against HSE06's band edges, with the 4f electrons of Sm held in the core, as many as Sm³⁺ has", "program": "VASP 6.6.1, with our DFT code for the band edges and the permittivity, and pydefect 0.10.1 for the correction", "known_error": "This sort of defect wasn't checked systematically, but donors' levels deeper than 0.1 eV were 0.4 eV from measured ones on average, and anion vacancies' 0.6 eV; any level at which the 4f shell of Sm gains or loses an electron is missing, and so is any charge that needs one; formation energies were 0.5 eV off for Schottky and Frenkel pairs, nearly all in halides, and a like calculation of neutral oxygen vacancies was 0.8 eV off."}, "notes": ["Charges from +3 to −1 were calculated, in a supercell of 72 atoms whose images lie 9.9 Å apart. There, at one mean-value k-point, away from Γ, VASP relaxed 18 defect structures with PBEsol, and then, with r²SCAN+rVV10, the best at each charge that the defect held. A relaxation stops, often at its first step in the second functional, once it is predicted to gain under 4 meV more in the first or 8 meV in the second, and that gain is counted. One that runs out of steps may have up to 50 meV left. The size correction (after Kumagai and Oba) uses a static permittivity of 3.7 to 14.9 by axis.", "The 4f electrons of Sm are held in the core, so any band edge, level or trapping that they would bring is left out.", "Each charge's spin was chosen at a k-point that splits degenerate levels, and in PBEsol unless another came close there, so a higher one may be the true one. Only the nearest neighbours are listed, so longer bonds may be left out. In such a compound of Pd, HSE06's gap may be too wide as well as too narrow, and the levels' depths err with it. The edges' error also passes into the formation energies of charged states, and of those with a shallow or localised carrier.", "The remaining notes are on the crystal's structure and ground state.", "In our tests on compounds of Rh, Ir, Pd, Pt or Au with oxygen or a halogen, the gap in r²SCAN+rVV10 was typically 30 to 50% narrower than HSE06's, which may itself be too wide."], "caution": "Some of these results are doubtful; see the notes after them.", "values": {"host_band_gap_eV": 3.11, "stable_charges": null, "transition_levels": [{"charges": "+1/0", "above_valence_band_eV": null, "below_conduction_band_eV": null}, {"charges": "0/-1", "above_valence_band_eV": null, "below_conduction_band_eV": null}], "formation_energy_with_fermi_level_at_valence_band_top_eV": {"+1": null, "0": null, "-1": 5.03}, "formation_energy_with_fermi_level_in_mid_gap_eV": null, "growth_for_these_energies": {"chemical_potentials_from_elements_at_0_K_eV": {"Sm": -9.84, "Pd": -0.98}, "in_equilibrium_with": ["the phases into which the crystal would decompose, in its place", "solid PdO₂ (structure by analogy)", "solid Pd₂O₃ from OQMD", "solid Sm₂Pd₂O₇ from Alexandria"]}, "unpaired_electrons_outside_4f_shells": {"+1": null, "0": 1, "-1": 0}}, "structure": {"cell": {"a": 8.943, "b": 2.937, "c": 5.132, "beta": 101}, "sites": [["Pd", "2a", 0, 0, 0], ["Ge", "2d", 0, 0.5, 0.5], ["O", "4i", 0.1097, 0, 0.3792], ["O", "4i", 0.3891, 0, 0.1441]], "relaxed_in": "r²SCAN+rVV10", "starting_structure": "a calculated one from the Alexandria database"}, "ground_state": {"method": "r²SCAN+rVV10", "program": "our DFT code", "energy_above_hull_meV_per_atom": 95, "magnetic_order": "none"}, "notes_on_the_results": {"notes": ["Aligned by the mean electrostatic potential, HSE06's valence-band top lies 0.95 eV below r²SCAN+rVV10's, and its conduction-band bottom 0.36 eV above r²SCAN+rVV10's, whose gap is 1.79 eV with the supercell's settings. Unless it is said below, a deep level stays put while those edges move, so its depth changes by that edge's shift.", "At a charge of −1, it has 7 O at 2.17 to 2.49 Å, where Pd had 6 O at 2.00 Å, and lies 0.9 Å off the site. At a charge of 0, with one unpaired electron and 80% of the atoms' spin on four O and two Pd, it has 7 O at 2.18 to 2.48 Å, where Pd had 6 O at 2.00 Å, and lies 1.0 Å off the site. At a charge of +1, with two unpaired electrons and 70% of the atoms' spin on six O and two Pd, it has 7 O at 2.18 to 2.52 Å, where Pd had 6 O at 2.00 Å, and lies 1.0 Å off the site. At a charge of +2, with three unpaired electrons and 73% of the atoms' spin on five O and two Pd, it has 7 O at 2.17 to 2.60 Å, where Pd had 6 O at 2.00 Å, and lies 1.2 Å off the site.", "By these energies the crystal can't form from O₂ at 1000 K and 1 bar (−1.10 eV for O), so, of the growths that its competing phases allow, the one that needs the least of that gas is taken, whether or not it is the best. These energies put the crystal 95 meV per atom above its competing phases of other formulas, so it is taken as level with them, which narrows the chemical potentials' range or fixes them.", "The following capture's numbers are only for information, and aren't settled, since the energy of one of its two charges isn't. At a charge of 0 the defect can capture an electron from the conduction-band bottom, which frees 1.58 eV. The atoms then move, by 1.0 amu^½ Å in mass-weighted distance, and give 0.26 eV to phonons, so the emission peaks at 1.32 eV. Of that relaxation, 0.14 eV is the correction for the cell's size, mostly for the ions' polarisation beyond it. The motion and its forces are only those within the cell. By the forces that set off that motion, the phonons' mean energy is 61 meV. That makes the band 0.29 eV wide at half its height in the cold, and 0.32 eV at 300 K. The classical barrier to capture and the Huang–Rhys factor are too sensitive to the small forces that were left on the initial structure to be given. Any error in HSE06's gap passes into these energies. Stiff modes rule the phonons' mean energy, so a Huang–Rhys factor made from it would be a lower bound. This isn't the light of a transition within Sm's own d or f shells, which wasn't calculated. The electron is taken from its band's edge, though by this method it first traps itself in this crystal, by 0.22 eV, which would lower the zero-phonon line by as much. In our tests in GaN, this method's emission peaks were 0.15 to 0.9 eV too low.", "This method gives each carrier all of its band edge's move from r²SCAN to HSE06, or none of it, though a carrier may really take a part. Carriers that several atoms near the defect share are given none, which may leave the calculated state too low at a charge of +2, +1 and 0. Carriers in a wide orbital are given all of it, which raises the calculated state by 3.8 eV at a charge of +3, and may be too much. So the energy at a charge of +3, +2, +1 or 0 turns on that, and isn't settled. That leaves the list of stable charges and the levels (+2/+1), (+1/0) and (0/−1) unsettled.", "At a charge of +2 the last hole lies on the host, is repelled by the defect, and is bound by less than the valence-band top moves from r²SCAN to HSE06, so that charge isn't counted. Whether a charge more positive than +1 is stable isn't known, since that turns on an energy that this method can't give.", "No growth is in equilibrium with so unstable a crystal. Its own atoms' chemical potentials are on average 0.09 eV higher than those that are used, and one element's may be many times that, which would shift the formation energies, but not the levels.", "With two or more holes, this defect may have a lower structure than the search found, since two O atoms can then bond, and not every pair was tried. So the values that this is likeliest to change aren't given, and the others are for the structures that were found.", "At one or more charges, the potentials at the distant atoms, on which the correction for the supercell's size is aligned, disagree among themselves. So that correction is unusually uncertain there, and the values that it's likeliest to spoil aren't given."]}, "run_times": {"this_property": ["Our DFT code, r²SCAN single point, 2 runs (6 atoms): 5 s (128 k-points) and 9 s (648 k-points) on 4 vCPUs (AMD EPYC).", "Our DFT code, r²SCAN single point with band energies, 3 runs (6 atoms, 128 k-points): from 6 s (bands at 45 k-points) to 8 s (bands at 235 k-points) on 4 vCPUs (AMD EPYC), summing to 20 s.", "Our DFT code, HSE06 single point with band energies (6 atoms, 128 k-points, bands at 4 k-points): 43 s on 16 vCPUs (AMD EPYC).", "Our DFT code, r²SCAN single point with band energies (6 atoms, 288 k-points, bands at 4 k-points): 7 s on 4 vCPUs (AMD EPYC).", "Our DFT code, r²SCAN DFPT Γ-point phonons, permittivity and Born charges with their ground state (6 atoms, 240 k-points, further k-points of its own for the field's response): 17 s on 16 vCPUs (AMD EPYC).", "pydefect, finite-size charge corrections, 30 runs: 2 to 4 s each on 4 vCPUs, summing to 71 s.", "Its runs, timed or not, include those on the perfect crystal, and any on an element, but not those behind its hull of competing phases."]}}